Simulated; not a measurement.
{"formula": "Ag3SbF8", "space_group": "C222", "property": "lattice thermal conductivity", "of": {"temperature_K": 300}, "method": {"name": "harmonic phonons by finite displacements in r²SCAN+rVV10", "program": "Our DFT code for the forces and phonopy 4.13 for the interpolation, with our own scripts for the force constants and sums", "known_error": "In our tests of r²SCAN, 11 of 136 crystals with a measured structure had an imaginary mode, and in 7 crystals whose lowest mode was at 20i to 73i cm⁻¹, VASP's lay within 9 cm⁻¹ of it."}, "notes": ["Wavevectors q are in the reciprocal axes of the conventional cell. After ≡ comes the shortest equivalent one.", "The values leave out spin–orbit coupling.", "The remaining notes are on the crystal's structure and ground state.", "r²SCAN+rVV10 puts Cu's and Ag's filled d levels too high, so such a compound's gap is typically 1 to 2 eV too narrow, and can close."], "caution": "Some of these results are doubtful; see the notes after them.", "values": {"conductivity_W_per_m_K": null}, "structure": {"cell": {"a": 5.706, "b": 7.759, "c": 8.963}, "sites": [["Ag", "2a", 0, 0, 0], ["Ag", "4k", 0.25, 0.25, 0.8007], ["Sb", "2d", 0, 0, 0.5], ["F", "4g", 0, 0.2712, 0], ["F", "4h", 0, 0.2425, 0.5], ["F", "8l", 0.2308, -0.0045, 0.6535]], "relaxed_in": "r²SCAN+rVV10", "starting_structure": "a calculated one from the Alexandria database"}, "ground_state": {"method": "r²SCAN+rVV10", "program": "our DFT code", "energy_above_hull_meV_per_atom": 129, "magnetic_order": "none"}, "notes_on_the_results": {"notes": ["No conductivity was calculated, since the Boltzmann equation needs every phonon to be real.", "There are imaginary modes at 6 of the 6 wavevectors that were calculated. The lowest calculated mode is 49i cm⁻¹ at the zone-boundary point q = (1, 0, 0) ≡ (0, 1, 0). It has 61% of its kinetic energy on F and 39% on Ag. F moves furthest. So the crystal would distort at 0 K, unless zero-point motion prevents it. Heat can make such a structure stable, which harmonic phonons can't show.", "The remaining notes are on the crystal's structure and ground state.", "The crystal's relaxation moved far from the starting structure.", "The crystal's strongest bonds, judged by their lengths, formed layers before its relaxation, and now form a three-dimensional network."]}, "run_times": {"this_property": ["Our DFT code, r²SCAN+rVV10 single point (12 atoms, 128 k-points): 20 s on 4 vCPUs (AMD EPYC).", "Our DFT code, r²SCAN+rVV10 single point, 90 runs: from 7 s (12 atoms, 128 k-points) to 29 s (24 atoms, 64 k-points) on 16 vCPUs, summing to 27 min.", "Our DFT code, r²SCAN DFPT permittivity and Born charges with their ground state (12 atoms, 96 k-points, further k-points of its own for the field's response): 27 s on 16 vCPUs (AMD EPYC).", "phonopy, phonon spectrum and thermal properties from given force constants (12 atoms): 5 s on 4 vCPUs (Intel Xeon).", "phonopy, phonon density of states from given force constants (12 atoms): 2 s on 4 vCPUs (Intel Xeon).", "Together these used 7.5 vCPU-hours."]}}